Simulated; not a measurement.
{"formula": "PdCu3", "space_group": "Pm-3m", "property": "relaxed structure and ground state", "method": {"name": "r²SCAN", "program": "dft", "in_general": "The crystal is relaxed with density functional theory in a plane-wave PAW code, using r²SCAN, a meta-GGA functional, with spin. DFT starts from a learned potential's guess (PET-MAD or PET-OMat) where that lies near the starting structure, and from the starting structure too where the guess goes far. A few collinear magnetic orders are tried wherever a moment survives, and the relaxation keeps the starting symmetry unless such an order lowers it. All this is at 0 K, for perfectly ordered crystals, without zero-point energy, spin–orbit coupling, a Hubbard U or long-range dispersion forces."}, "values": {"volume_Å3_per_atom": 12.39, "density_g_per_cm3": 9.96, "formation_energy_eV_per_atom": -0.099, "cohesive_energy_eV_per_atom": 4.04, "band_gap_eV": 0.0, "magnetic_order": "none"}, "structure": {"cell": {"a": 3.673}, "sites": [["Pd", "1a", 0, 0, 0], ["Cu", "3c", 0, 0.5, 0.5]], "relaxed_in": "r²SCAN", "starting_structure": "a measured one from the Crystallography Open Database", "before_relaxation": {"space_group": "Pm-3m", "cell": {"a": 3.69}, "sites": [["Pd", "1a", 0, 0, 0], ["Cu", "3c", 0, 0.5, 0.5]]}}, "measured": ["Measured at an unlisted temperature: a = 3.690 Å (Wyckoff, The Structure of Crystals, second edition, 1931; COD 5910109). Cells that old were often given in kX units, and so may be 0.2% too short. The relaxed volume is 1.4% smaller."], "notes_on_the_results": {"notes": ["Relaxed PdCu₃: space group Pm-3m, 4 atoms in the primitive cell, 12.39 Å³ per atom, 9.96 g/cm³", "Neighbours: Pd has 12 Cu at 2.60 Å [cuboctahedron]. Cu has 4 Pd at 2.60 Å and 8 Cu at 2.60 Å [cuboctahedron]. The shortest Pd–Pd distance is 3.67 Å.", "Formation energy: −0.099 eV per atom, from fcc Pd (space group Fm-3m, ferromagnetic in r²SCAN, unlike the real metal; the moments lower it by about 10 meV per atom) and fcc Cu (space group Fm-3m).", "Magnetism: no moments. No lower state came from starting with parallel spins.", "Band gap (r²SCAN): none, so it is a metal. The density of states at the Fermi level, averaged over about 0.1 eV, is 0.37 per eV per atom."]}, "run_times": {"this_calculation": ["r²SCAN single point, 4 runs (4 atoms): from 3 s (686 k-points, light settings) to 4 s (686 k-points, spin-polarised, light settings) on 4 vCPUs (AMD EPYC), summing to 15 s.", "r²SCAN relaxation, 2 runs (4 atoms): 6 s (686 k-points, 5 steps) and 9 s (4,394 k-points, 4 steps) on 4 vCPUs (AMD EPYC).", "r²SCAN single point with band energies (4 atoms, 864 k-points, bands at 176 k-points): 5 s on 4 vCPUs (AMD EPYC).", "Together these used 2.3 vCPU-minutes."]}}